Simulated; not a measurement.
{"formula": "BaAgAu", "space_group": "P-6m2", "property": "relaxed structure and formation energy", "method": {"name": "r²SCAN", "program": "dft", "known_error": "On alloys and other crystals with few anions or none in our tests, it missed measured formation enthalpies by 0.05 eV per atom and volumes by 1.5% on average. Its competing phases and elements may have used one too. Put on one zero, their energies agreed within 0.13 meV per atom in nine of ten, but about one magnetic run in fifty ended in another state."}, "notes": ["A learned potential took the relaxation's first steps, and DFT finished it. No distortion of lower symmetry was looked for, except any that an order of spins or orbitals brings, so the crystal may be unstable against one.", "The values with spin–orbit coupling rest on a further run, with no atom moved. All the others leave it out.", "The hull is built from a list of measured and predicted phases of these elements, in the same method. Most of those were relaxed by a learned potential and then loosely by DFT, which in a few left the potential's cell as it was.", "In our tests the cohesive energies of 22 transition metals missed by 0.4 eV per atom on average, and a compound carries its elements' errors in proportion.", "The states at the Fermi level are averaged over about 0.1 eV.", "The formation energy is relative to bcc Ba, fcc Ag and fcc Au.", "Our list of phases has no other structure of this formula, so none was compared."], "structure": {"cell": {"a": 4.834, "c": 4.288}, "sites": [["Ba", "1a", 0, 0, 0], ["Ag", "1d", "1/3", "2/3", 0.5], ["Au", "1f", "2/3", "1/3", 0.5]], "relaxed_in": "r²SCAN", "before_relaxation": {"source": "a calculated one from the Open Quantum Materials Database", "space_group": "P-6m2", "cell": {"a": 4.882, "c": 4.307}, "sites": [["Ba", "1a", 0, 0, 0], ["Ag", "1d", "1/3", "2/3", 0.5], ["Au", "1f", "2/3", "1/3", 0.5]]}}, "values": {"formation_energy_eV_per_atom": -0.582, "energy_above_hull_meV_per_atom": 0, "cohesive_energy_eV_per_atom": 3.36, "band_gap_eV": 0.0, "states_at_fermi_level_per_eV_per_atom": 0.3, "unenhanced_sommerfeld_coefficient_mJ_per_K2_per_mol_of_atoms": 0.72, "density_g_per_cm3": 8.46, "volume_Å3_per_atom": 28.93, "magnetic_order": "none", "formation_energy_with_spin_orbit_eV_per_atom": -0.573, "band_gap_with_spin_orbit_eV": 0.0, "states_at_fermi_level_with_spin_orbit_per_eV_per_atom": 0.34, "dimensions_of_bonding": 3, "is_polar": false, "nearest_neighbours_Å": {"Ag–Au": 2.79, "Ba–Ag": 3.52}, "neighbours": {"Ba": "6 Ag at 3.52 Å and 6 Au at 3.52 Å", "Ag": "3 Au at 2.79 Å and 6 Ba at 3.52 Å", "Au": "3 Ag at 2.79 Å and 6 Ba at 3.52 Å"}, "lowest_mixture_of_other_formulas": [{"formula": "Ba3Ag4Au2", "space_group": "C2/m", "share_of_atoms": 0.5, "formation_energy_eV_per_atom": -0.485, "structure_is_from": "Alexandria"}, {"formula": "Ba3Ag2Au4", "space_group": "C2/m", "share_of_atoms": 0.5, "formation_energy_eV_per_atom": -0.661, "structure_is_from": "Alexandria"}], "energy_above_that_mixture_meV_per_atom": -8}, "notes_on_the_results": {"notes": ["The relaxed crystal is itself among the listed phases, one from OQMD.", "No lower state came from starting with parallel spins."]}, "run_times": {"relaxation_and_ground_state": ["The learned potential PET-MAD, first guess at the structure, which DFT may not use (3 atoms): 11 s on 4 vCPUs (AMD EPYC).", "r²SCAN single point, 4 runs (3 atoms): from 8 s (8×8×8 k-mesh, light settings) to 14 s (8×8×8 k-mesh, spin-polarised, light settings) on 4 vCPUs (AMD EPYC), summing to 44 s.", "r²SCAN relaxation (3 atoms, 576 k-points, 4 steps): 15 s on 4 vCPUs (AMD EPYC).", "r²SCAN relaxation (3 atoms, 3,136 k-points, 3 steps): 11 s on 16 vCPUs (AMD EPYC).", "r²SCAN single point with band energies (3 atoms, 576 k-points, bands at 210 k-points): 17 s on 4 vCPUs (AMD EPYC).", "r²SCAN single point with density of states (3 atoms, 2,016 k-points): 29 s on 4 vCPUs (AMD EPYC).", "r²SCAN+SOC single point with density of states (3 atoms, 2,016 k-points): 25 s on 16 vCPUs (AMD EPYC).", "Together these used 17 vCPU-minutes."]}}